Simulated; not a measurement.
{"film": "amorphous Ga–Zn oxide (Ga:Zn = 5:1)", "defect": "an oxygen vacancy", "series": "Oxygen vacancies in amorphous Ga–Zn oxide (Ga:Zn = 5:1), from site to site", "method": "Plane-wave PAW DFT in our DFT code, at the one k-point (¼, ¼, ¼) and at the film's own fixed lattice. r²SCAN found the structures, with the middle of a smooth cutoff at 330 eV in the searches and then at 540 eV. HSE06, DD-PBE0 and HISS are single points at those structures, at 510 eV. DD-PBE0 has 1/ε∞ = 0.309 of exact exchange, by the film's calculated ε∞, and HISS is a double range-separated hybrid. An even number of electrons was relaxed without spin, and then tested for a lower magnetic state in r²SCAN, but in the hybrids only at saddles with a narrow gap. \"HSE06, relaxed\" is no single point, but has each structure converged again in HSE06. At each charge DFT relaxed starting structures about the site, and for a full shell that stayed there a learned potential proposed more. The lowest form at the site was taken, which needn't be the lowest in the cell. Where hops were searched, it then settled, step by step, into any lower minimum that it reaches with its electrons kept, either over less than 0.2 eV or, if that minimum is no hop away, by a way no higher than its lowest hop. Values are for the settled form unless they say otherwise. A vacancy lies at that O site of the perfect film which is left over when all O are matched to those by the least movement, so it can move while trapped electrons stay on some of the same metals. An ionised one often settles at another site, and its main level then includes that move. Annealing, which wasn't done, would let an ionised one find lower sites and the glass close up further about it, and so raise its levels. A formation energy has the Fermi level at the conduction edge, counts O from ½O₂ and H from ½H₂ at rest, and has Kumagai and Oba's correction for a charge's images. A level (q/q′) is the Fermi level at which those charges tie. Levels are counted from the same method's conduction edge in the perfect cell, with its atoms at rest, so a negative one is in the gap and a positive one in the band. That edge is at Γ, from a 2×2×2 mesh. Electrons that spread over more than a quarter of the atoms are the band's, and give no value. Atoms' shares and charges, lengths and harmonic wavenumbers are r²SCAN's. A free energy adds the ideal gas and three modes for each atom that comes or goes, and no other change in the film's vibrations or edges. To see whether the glass itself had relaxed, each full shell's form was undone, with any missing O put back in the best of up to 25 holes. A form one hop away wasn't, and may include such a gain. It's the end of one of the lowest few hops, and others may end lower. In, Ga and Zn count as bonded to O within 2.65, 2.35 and 2.5 Å, and to H within 2.45, 2.2 and 2.25. A bond to O is broken or made if it passes that by 0.15 Å on both sides. Coordinates are in Å from the O, the vacant site, the H or the middle of two H.", "film's_making": "The film is modelled by 8 cubic, periodic and stoichiometric cells of 174 atoms, with no surface and no hydrogen of their own. A learned potential cooled each from a melt, at 10 K/ps from 1,900 to 700 K, at no pressure. r²SCAN relaxed the cells to zero pressure, though a cube keeps a shear stress of about 1 GPa, and aged them: it put a vacancy (neutral, and +2) or a proton at each O, or a hydride beside each metal atom, relaxed, undid that and relaxed again, and kept any form that was over 0.04 eV lower with no O–O or metal–metal bond. A wider search can still find lower ones. A sputtered or ALD film isn't made so, and its structure may differ.", "known_errors": "At 34 sites r²SCAN's search was repeated with twice the effort and another seed. Of their 60 forms, 49 kept their energy within 0.05 eV. Seven came out lower, by up to 0.4 eV (about 30% of r²SCAN's gap), and four higher, by up to 0.75. Forms in five compositions were relaxed again in cells eight times as large, in r²SCAN at the lower cutoff and with no new search. Some bare vacancies then gave their electrons to the band, and fell by 0.4 to 1.5 eV (30% of r²SCAN's gap or more), so the small cell can hold forms that a film wouldn't. They were all three neutral ones whose filled level lay within 0.3 eV of the conduction edge, three of 13 from there to 0.7, and seven of nine at +1 within 0.6, but none of 13 deeper forms. With electrons kept at the defect, 39 levels moved by 0.05 eV (root mean square; 4% of that gap), and 81 formation energies by 0.06, but 20 others, in which more than five atoms move over 0.5 Å, by 0.18 (15%). At the same structures, 16 r²SCAN levels differed in VASP by 0.04 eV, and 40 formation energies by 0.07 (root mean squares; 3 and 5% of the gap). From each method's conduction edge, 29 levels lay on average 0.57 eV higher in r²SCAN than in the RPA with G₀W₀'s edge, and 0.40 higher in HSE06 (19 and 14% of G₀W₀'s gap). DD-PBE0's and HISS's differed from the RPA's by 2 and 5% of it (root mean squares), though their gaps are 17% wider. Where the ionised vacancy barely stays at its site, how far it settles depends on the search. ", "lab_check": "We found no measured thermodynamic level or formation energy of this defect in an amorphous film, so those and their trends with composition are unchecked. In crystalline ZnO, each method makes the vacancy deep, with no stable +1 charge, as is observed. Its filled level's depth there was 32% (1.0 eV) less than its absorption peak's energy in HSE06, which misses our bar of 0.8 eV, and 9 to 11% less in DD-PBE0 and HISS. With no bar set, 53 neutral vacancies' filled levels in amorphous InGaZnO₄ were compared with the mean optical depths of states in two sorts of transistor, which were put down to vacancies only by comparison with DFT. On average HSE06's were 17 and 31% too shallow, DD-PBE0's 36 and 13% too deep, and HISS's within 15%. HSE06's gap of amorphous InGaZnO₄ is 21% under measured ones, and DD-PBE0's and HISS's are 8 to 9% over.", "cell": {"atoms": "Ga60 Zn12 O102", "side_Å": 12.86, "film's_density_g/cm³": 5.2}, "site": "cell 7, site 93 (Ga3), an O that was chosen at random, apart from its cell's others", "that_O_in_the_perfect_film": {"its_metals_(and_how_many_O_each_has)": "Ga at 1.85 Å (4 O), Ga at 1.85 Å (4 O), Ga at 1.89 Å (4 O)", "Bader_charge_e": -1.34, "electron's_potential_energy_over_the_mean_at_O_eV": -0.56, "atoms_within_3.5_Å_xyz": "O 0.00 0.00 0.00; Ga -0.51 -0.95 -1.51; Ga 1.57 -0.21 0.95; Ga -1.00 1.40 0.78; O 1.52 1.38 1.79; O 0.58 -2.42 -1.23; O -0.32 0.28 -2.88; O -2.27 -1.28 -1.34; O -2.65 1.28 0.15; O 1.53 -1.82 1.81; O -0.89 1.16 2.63; O -0.22 3.03 0.45; Ga 1.38 1.04 -2.62; O 3.18 -0.17 -0.01; O 1.88 2.21 -1.30; Zn 0.48 -3.16 0.63; Ga 1.66 2.97 0.62"}, "cell's_gap_eV": {"r²SCAN": 2.26, "HSE06": 3.5, "DD-PBE0": 4.81, "HISS": 4.45, "HSE06, relaxed": 3.53}, "calculated_static_permittivity_in_the_correction": 11.0, "charges": [{"charge": "+2", "starting_structures": "28, of which 15 went to another place or bonding", "has_settled_at_another_O_site": {"its_metals_(and_how_many_O_each_has)": "Ga at 1.79 Å (4 O), Ga at 1.99 Å (5 O), Ga at 1.99 Å (6 O)", "Bader_charge_e": -1.34, "electron's_potential_energy_over_the_mean_at_O_eV": 0.43}, "from_the_chosen_site_Å": 2.72, "film's_change": {"furthest_move": "O by 1.78 Å", "move_over_0.5_Å": "7 O, 3 Ga and 1 Zn", "bonds_broken": "6 Ga–O and 1 Zn–O", "bonds_made": "6 Ga–O and 2 Zn–O"}, "atoms_within_3.5_Å_xyz": "O -0.64 -0.55 -1.60; O 1.63 0.94 -0.69; Ga 0.07 1.44 -1.60; O -2.15 -0.19 0.90; O 0.11 2.10 1.12; Ga -1.06 0.98 1.93; Ga -2.28 -0.06 -0.93; Ga 0.15 -2.16 -1.27; Ga 1.92 1.70 1.01; O -1.78 1.68 -1.29; O 0.02 -2.81 0.38; Ga 2.66 -0.25 -1.55; O -0.28 -0.03 3.25; O 1.86 -1.86 -1.97; O 2.48 0.38 2.15", "formation_energy_eV": {"r²SCAN": 3.42, "HSE06": 3.74, "DD-PBE0": 4.86, "HISS": 4.71, "HSE06, relaxed": 3.79}, "of_which_the_images'_correction_in_r²SCAN_eV": 0.34, "formation_energy_at_the_chosen_site,_before_it_settles_eV": {"r²SCAN": 3.87, "HSE06": 4.13, "DD-PBE0": 5.22, "HISS": 5.03, "HSE06, relaxed": 4.17}}, {"charge": "+1", "starting_structures": "5, of which 2 gave electrons to the conduction band", "trapped_electrons": {"of_the_highest_filled_level": "Ga with 3 O has 25% (and gains 0.42 e), Ga with 4 O has 13% (and gains 0.21 e)", "closest_of_those_metals": "Ga–Ga at 2.84 Å, against 3.30 in the perfect film"}, "film's_change": {"furthest_move": "O by 1.48 Å", "move_over_0.5_Å": "3 O and 1 Ga", "bonds_broken": "2 Ga–O", "bonds_made": "2 Ga–O"}, "trapped_electrons'_Kohn–Sham_level_eV": {"r²SCAN": -1.07, "HSE06": -1.74, "DD-PBE0": -2.89, "HISS": -2.36, "HSE06, relaxed": -1.74}, "formation_energy_eV": {"r²SCAN": 4.69, "HSE06": 4.79, "DD-PBE0": 5.41, "HISS": 5.5, "HSE06, relaxed": 4.81}, "of_which_the_images'_correction_in_r²SCAN_eV": 0.1}, {"charge": "0", "starting_structures": "31, of which 6 gave electrons to the conduction band", "trapped_electrons": {"of_the_highest_filled_level": "Ga with 3 O has 21% (and gains 0.66 e), Ga with 4 O has 17% (and gains 0.49 e)", "closest_of_those_metals": "Ga–Ga at 2.49 Å, against 3.30 in the perfect film"}, "film's_change": {"furthest_move": "O by 1.24 Å", "move_over_0.5_Å": "2 O and 1 Ga", "bonds_broken": "2 Ga–O", "bonds_made": "2 Ga–O"}, "atoms_within_3.5_Å_xyz": "Ga -0.44 -0.77 -1.22; Ga 1.42 -0.39 0.39; O -1.75 0.47 0.02; Ga -0.75 1.52 1.03; O 1.10 1.19 1.29; O -0.35 0.34 -2.81; O 1.47 -1.78 1.67; O 0.54 -2.53 -1.28; O -2.15 -1.39 -1.55; Ga 1.37 1.00 -2.66; O 1.88 2.22 -1.38; O -0.24 3.19 0.50; Zn 0.45 -3.18 0.56; O 3.27 -0.26 -0.09; O -0.95 1.37 2.87; Ga 1.65 2.88 0.47; Ga -3.38 -0.16 -0.64", "trapped_electrons'_Kohn–Sham_level_eV": {"r²SCAN": -1.16, "HSE06": -1.88, "DD-PBE0": -3.02, "HISS": -2.5, "HSE06, relaxed": -1.91}, "formation_energy_eV": {"r²SCAN": 4.02, "HSE06": 3.79, "DD-PBE0": 3.87, "HISS": 4.13, "HSE06, relaxed": 3.79}, "a_lower_form_one_hop_away": {"hop": "the vacancy moves", "barrier_in_r²SCAN_eV": 1.67, "formation_energy_eV": {"r²SCAN": 3.34, "HSE06": 3.18, "DD-PBE0": 3.29, "HISS": 3.55, "HSE06, relaxed": 3.17}}}], "level_(+2/0)_from_the_conduction_edge_eV": {"r²SCAN": 0.3, "HSE06": 0.03, "DD-PBE0": -0.49, "HISS": -0.29, "HSE06, relaxed": 0.0}, "that_level_with_the_lower_forms_one_hop_away_eV": {"r²SCAN": -0.04, "HSE06": -0.28, "DD-PBE0": -0.78, "HISS": -0.58, "HSE06, relaxed": -0.31}, "stable_charge_at_the_conduction_edge,_before_any_hop": {"r²SCAN": "+2", "HSE06": "+2", "DD-PBE0": "0", "HISS": "0", "HSE06, relaxed": "0"}, "those_methods_agree_on_it": false, "levels_with_every_charge_at_the_chosen_site_eV": {"(+2/0)": {"r²SCAN": 0.07, "HSE06": -0.17, "DD-PBE0": -0.67, "HISS": -0.45, "HSE06, relaxed": -0.19}, "(+2/+1)": {"r²SCAN": 0.82, "HSE06": 0.66, "DD-PBE0": 0.19, "HISS": 0.47, "HSE06, relaxed": 0.64}, "(+1/0)": {"r²SCAN": -0.67, "HSE06": -1.0, "DD-PBE0": -1.54, "HISS": -1.38, "HSE06, relaxed": -1.03}}, "correlation_energy_U_there,_the_second_electron's_level_less_the_first's_eV": {"r²SCAN": -1.49, "HSE06": -1.66, "DD-PBE0": -1.73, "HISS": -1.85, "HSE06, relaxed": -1.67}, "repeats": [{"method": "Exact exchange with RPA correlation in our DFT code, on r²SCAN's orbitals, with a screening cutoff of 200 eV and at the same k-point and structures. The program warns of so coarse a mesh, but in one InGaZnO₄ cell a 2×2×2 one moved a level and two barriers by under 0.01 eV (about 1% of a barrier). The gap and the edge are G₀W₀'s, on r²SCAN, with a 2×2×2 mesh and a screening cutoff of 100 eV, and the images' correction is r²SCAN's.", "cell's_gap_eV": 4.3, "level_(+2/0)_from_the_conduction_edge_eV": -0.39}], "notes": ["At charge +2, the film doesn't go back once the defect is undone, but in r²SCAN stays 0.56 eV over where it began.", "In r²SCAN and HSE06, the other charge is the stable one after that hop."], "note_on_the_runs": "A run of rough relaxations has up to four, with the time of all and the steps of the longest.", "run_times": ["rough r²SCAN relaxations of a search, in our DFT code, 50 runs (173 to 174 atoms): 52 to 2,409 s each on 4 vCPUs (AMD EPYC, AMD EPYC 9755, Intel Xeon).", "relaxations with a learned potential, and not DFT, 2 runs (173 atoms): 7 to 8 s each on one shared H100.", "r²SCAN relaxation and single point, in our DFT code, 6 runs (173 to 174 atoms): 188 to 714 s each on 8 vCPUs (AMD EPYC, Intel Xeon).", "single points in HSE06, DD-PBE0, HISS, with the search for lower states, in our DFT code, 5 runs (173 to 174 atoms): 37 to 144 s each on one H100.", "HSE06 relaxation and single point, in our DFT code, 5 runs (173 to 174 atoms): 25 to 61 s each on one H100.", "the molecule O₂ in each method, in our DFT code (2 atoms): 44 s on one H200.", "r²SCAN force constants by finite differences, in our DFT code (174 atoms): 675 s on 8 vCPUs (Intel Xeon).", "single point with r²SCAN, then GW, in our DFT code (174 atoms): 53 s on one H100.", "single point with r²SCAN, then the RPA, in our DFT code, 2 runs (173 atoms): 90 to 94 s each on one H100.", "single points in r²SCAN, HSE06, DD-PBE0, HISS, with the search for lower states, in our DFT code (174 atoms): 127 s on one H100.", "single points in HSE06, with the search for lower states, in our DFT code (174 atoms): 41 s on one H100."]}